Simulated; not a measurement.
{"material": "amorphous SiO₂/largely crystalline HfO₂ with an oxide layer of 75% La and 25% B", "family": "dipole layers between amorphous silica and largely crystalline hafnia", "design": {"dopant": "B", "codopant": "La", "share": 75}, "added_cations_1e14_per_cm2": {"B": 1.81, "La": 5.44}, "method": "Learned potentials made this structure. NEP89 quenched the two films, and PET-MAD relaxed them, and then, with every mass set to 25 u, melted the middle of the stack at 5000 K, held it at 3200 K for 4.5 ps, cooled it to 1400 K in 9 ps and then to 100 K, and relaxed it. r²SCAN at 500 eV (PAW, Γ point, dipole correction) then relaxed it for up to 12 steps, towards 0.12 eV/Å. Atoms tagged 0 stayed where the potentials put them, and those tagged 2 moved as one body. The undoped stacks' and crystalline oxides' values were calculated beforehand in the DFT code, with the same PAW files. A threshold shift is the vacuum step of a blank, which is the same stack with a layer of HfO₂, less this stack's.", "check_against_measurements": "This method missed its check: for six elements, differences between mean shifts were 0.32 V off, where 0.25 was allowed and predicting no change gives 0.44. That supports a large change's direction, and not its size. The other quantities are unchecked.", "limits": "There is no silicon channel, gate metal or fixed charge, and the layer was put at the interface by hand. The potentials have no explicit long-range electrostatics. PET-MAD's energies favour large dipoles more than r²SCAN's do, so it probably exaggerates differences between layers. The slab's free faces can set its gap. The melt's height is fixed by an assumed volume for each oxide, which the added thickness mostly repeats.", "note": "This is one small glass. Its step scatters from glass to glass by 0.6 to 1.2 V, depending on the layer, so only the mean of many is a prediction. A state's shares are as the DFT code divides it among the atoms, and another division would give other shares.", "zero_of_the_shifts": "The blank only adds HfO₂ to HfO₂, which should shift nothing, yet its vacuum step lies 0.26 ± 0.05 V from that of the stack with no layer, for an unknown cause. So the zero of these shifts is unsure by about that much, and those from the blank were mostly more negative than the measured ones.", "threshold_shift_of_all_cells_V": {"mean": -0.609, "standard_error": 0.068, "cells": 127, "mean_from_the_stack_with_no_layer": -0.345}, "r2SCAN": {"vacuum_step_hafnia_less_silica_eV": -2.018, "slab_gap_eV": 4.195, "highest_filled_state_shares": {"O": 0.94, "Si": 0.03, "Hf": 0.0, "B": 0.0, "La": 0.02}, "lowest_empty_state_shares": {"O": 0.41, "Si": 0.0, "Hf": 0.56, "B": 0.0, "La": 0.03}, "threshold_shift_V": -0.367, "largest_force_left_eV_per_angstrom": 0.114, "dopants": {"B": {"effective_coordination_number": 2.92, "oxygen_bond_angstrom": 1.375, "share_of_its_oxygens_on_Si": 0.0, "share_of_its_oxygens_on_Hf": 0.83}, "La": {"effective_coordination_number": 4.65, "oxygen_bond_angstrom": 2.393, "share_of_its_oxygens_on_Si": 0.43, "share_of_its_oxygens_on_Hf": 0.52}}, "Si_O_Si_bridges": 44, "oxygens_on_one_Si": 8, "O_O_bonds": 0}, "structure_from_the_learned_potentials": {"cell_angstrom": [10.5, 10.5, 29.0], "elements": "O Si Si Si O O O Si O O O Si Si O Si O Si Si Si O Si O O Si O O O Si Si O O O O O Si O O Si O O Si O O O O Si O O Si O O O O Si O Si O O O Si Si O O Si O O O O O O O O Hf O O Hf O O O O Hf O O Hf Hf O Hf O O O Hf O Hf O O O O O Hf O Hf O O O Hf O O Hf O O Hf Hf O O Hf O O O O Hf Hf O O O O Hf O Hf O O Hf O O O Hf O O O Hf O Hf O O Hf O O O O B La O La O O La B O O O La La La O O", "tags": "11100011111001000110111001011001110001011000001100101011000001110010000121212211121221122211111221212111221211112122221122111122221211222222112111111111111111111111", "positions_angstrom": [[5.426, 3.332, 12.2], [3.97, 3.502, 11.434], [6.34, 7.453, 9.073], [1.159, 3.825, 5.876], [6.919, 7.622, 5.892], [6.469, 1.469, 6.113], [10.422, 4.19, 9.825], [9.952, 4.361, 11.352], [0.166, 8.498, 12.128], [7.506, 9.824, 10.838], [5.33, 8.47, 14.08], [8.874, 3.632, 6.201], [10.361, 4.846, 8.376], [4.189, 0.735, 13.829], [3.841, 4.795, 5.68], [1.033, 4.197, 7.462], [7.846, 0.888, 6.79], [7.251, 0.63, 9.908], [4.655, 9.947, 9.822], [4.77, 3.497, 5.281], [10.192, 7.044, 12.747], [10.262, 0.806, 10.314], [2.646, 7.818, 12.023], [8.081, 8.376, 6.775], [1.217, 0.791, 8.112], [8.53, 7.162, 12.413], [1.856, 8.238, 7.293], [6.12, 4.13, 13.444], [0.64, 10.389, 9.33], [8.982, 2.022, 6.495], [10.392, 9.069, 8.745], [3.218, 4.723, 12.112], [5.327, 8.474, 9.787], [10.116, 2.898, 12.01], [2.26, 1.358, 7.01], [3.602, 4.779, 7.279], [3.718, 9.927, 8.503], [9.398, 1.505, 11.508], [2.317, 4.683, 5.087], [7.957, 1.83, 10.781], [3.455, 0.654, 12.421], [7.567, 8.204, 8.335], [1.594, 2.268, 5.861], [10.159, 4.002, 5.25], [4.715, 6.122, 5.358], [6.066, 3.047, 6.164], [3.222, 2.054, 11.641], [5.64, 0.73, 9.683], [0.318, 7.854, 7.769], [0.245, 6.421, 8.542], [1.754, 9.669, 10.263], [8.157, 9.908, 6.234], [1.968, 10.382, 12.709], [4.162, 3.597, 8.221], [9.249, 0.573, 12.819], [7.536, 6.041, 11.667], [7.372, 3.883, 5.639], [3.384, 2.216, 7.822], [7.768, 0.681, 8.376], [3.17, 9.232, 7.127], [5.41, 7.195, 6.368], [4.127, 3.798, 9.819], [6.905, 6.561, 10.293], [1.691, 9.031, 11.741], [5.585, 6.609, 7.883], [2.811, 0.039, 6.233], [4.149, 10.11, 11.363], [9.612, 7.793, 6.648], [8.996, 4.578, 7.524], [4.389, 8.449, 6.436], [5.712, 3.369, 7.736], [6.388, 5.668, 12.741], [4.115, 0.008, 23.484], [0.509, 5.215, 16.644], [5.588, 0.009, 22.099], [3.152, 0.055, 19.853], [2.823, 8.766, 23.856], [8.108, 7.007, 21.905], [7.331, 7.479, 18.047], [6.892, 8.775, 20.285], [1.265, 6.998, 16.002], [8.111, 3.508, 21.906], [10.07, 8.177, 16.823], [4.115, 3.509, 23.487], [6.7, 5.261, 22.391], [1.991, 8.905, 15.525], [0.493, 1.6, 18.137], [5.583, 7.01, 22.097], [0.016, 1.758, 23.907], [0.016, 8.76, 23.91], [5.626, 8.683, 18.658], [5.608, 1.688, 16.54], [8.263, 3.655, 19.702], [9.41, 1.893, 19.606], [2.178, 5.288, 20.221], [2.862, 0.01, 21.898], [5.263, 8.757, 23.912], [1.654, 8.754, 20.282], [9.367, 3.508, 23.487], [6.951, 5.261, 20.292], [1.449, 5.263, 22.385], [1.596, 1.746, 20.11], [9.843, 3.146, 17.168], [1.41, 3.518, 18.141], [1.453, 1.76, 22.384], [0.331, 7.012, 22.094], [7.17, 10.211, 18.119], [6.703, 1.759, 22.392], [4.165, 8.794, 20.104], [9.35, 5.291, 19.392], [8.25, 8.998, 16.798], [2.952, 7.125, 19.756], [5.587, 3.51, 22.1], [9.413, 8.619, 19.748], [1.452, 8.761, 22.382], [0.336, 0.01, 22.093], [0.014, 5.26, 23.91], [5.261, 5.26, 23.913], [0.169, 5.642, 12.067], [5.543, 1.981, 18.535], [9.365, 7.009, 23.487], [8.113, 0.003, 21.906], [3.052, 6.212, 15.591], [4.576, 6.837, 18.6], [9.695, 10.468, 18.012], [8.331, 0.086, 19.752], [2.86, 3.511, 21.903], [9.37, 0.006, 23.486], [8.074, 5.261, 23.86], [8.076, 1.761, 23.862], [0.515, 8.884, 18.555], [2.82, 5.265, 23.856], [7.392, 3.379, 14.051], [6.896, 1.63, 20.17], [6.701, 8.759, 22.39], [2.856, 7.018, 21.901], [0.335, 3.511, 22.094], [2.824, 1.762, 23.855], [4.112, 7.011, 23.485], [5.264, 1.759, 23.913], [2.778, 3.419, 19.731], [7.308, 8.044, 15.264], [8.074, 8.758, 23.863], [8.188, 6.862, 19.787], [0.107, 7.09, 14.286], [1.145, 1.23, 16.188], [5.151, 4.636, 14.646], [5.332, 8.631, 16.484], [0.385, 4.068, 17.283], [4.776, 5.314, 16.823], [4.581, 0.023, 18.332], [7.45, 9.483, 13.015], [7.102, 3.315, 18.098], [4.253, 3.631, 18.343], [7.772, 2.245, 15.943], [5.949, 8.331, 15.275], [1.843, 10.433, 18.298], [4.123, 1.831, 20.061], [8.379, 4.726, 11.359], [3.708, 0.026, 15.963], [3.856, 6.491, 13.329], [0.338, 10.337, 14.679], [1.795, 7.369, 18.075], [8.453, 10.429, 15.373]]}, "structure_after_r2SCAN": {"cell_angstrom": [10.5, 10.5, 29.0], "elements": "O Si Si Si O O O Si O O O Si Si O Si O Si Si Si O Si O O Si O O O Si Si O O O O O Si O O Si O O Si O O O O Si O O Si O O O O Si O Si O O O Si Si O O Si O O O O O O O O Hf O O Hf O O O O Hf O O Hf Hf O Hf O O O Hf O Hf O O O O O Hf O Hf O O O Hf O O Hf O O Hf Hf O O Hf O O O O Hf Hf O O O O Hf O Hf O O Hf O O O Hf O O O Hf O Hf O O Hf O O O O B La O La O O La B O O O La La La O O", "tags": "11100011111001000110111001011001110001011000001100101011000001110010000121212211121221122211111221212111221211112122221122111122221211222222112111111111111111111111", "positions_angstrom": [[5.269, 3.181, 12.153], [3.831, 3.407, 11.379], [6.334, 7.456, 9.058], [1.159, 3.825, 5.876], [6.919, 7.622, 5.892], [6.469, 1.469, 6.113], [10.434, 4.148, 9.803], [9.925, 4.297, 11.315], [0.078, 8.431, 11.966], [7.48, 9.821, 10.777], [5.117, 8.455, 13.926], [8.874, 3.632, 6.201], [10.361, 4.846, 8.376], [4.052, 0.803, 13.743], [3.841, 4.795, 5.68], [1.033, 4.197, 7.462], [7.846, 0.888, 6.79], [7.222, 0.646, 9.886], [4.65, 9.945, 9.814], [4.77, 3.497, 5.281], [10.1, 7.006, 12.633], [10.237, 0.791, 10.308], [2.558, 7.746, 11.936], [8.081, 8.376, 6.775], [1.217, 0.791, 8.112], [8.442, 7.072, 12.345], [1.856, 8.238, 7.293], [6.011, 4.015, 13.334], [0.623, 10.395, 9.316], [8.982, 2.022, 6.495], [10.392, 9.069, 8.745], [3.058, 4.604, 12.069], [5.331, 8.474, 9.792], [10.095, 2.85, 12.001], [2.26, 1.358, 7.01], [3.602, 4.779, 7.279], [3.718, 9.927, 8.503], [9.352, 1.471, 11.491], [2.317, 4.683, 5.087], [7.927, 1.836, 10.762], [3.33, 0.614, 12.343], [7.567, 8.204, 8.335], [1.594, 2.268, 5.861], [10.159, 4.002, 5.25], [4.715, 6.122, 5.358], [6.066, 3.047, 6.164], [3.038, 1.973, 11.509], [5.612, 0.747, 9.684], [0.318, 7.854, 7.769], [0.245, 6.421, 8.542], [1.755, 9.676, 10.226], [8.157, 9.908, 6.234], [1.887, 10.282, 12.675], [4.162, 3.597, 8.221], [9.153, 0.517, 12.777], [7.483, 5.935, 11.59], [7.372, 3.883, 5.639], [3.384, 2.216, 7.822], [7.768, 0.681, 8.376], [3.17, 9.232, 7.127], [5.41, 7.195, 6.368], [4.087, 3.79, 9.808], [6.867, 6.506, 10.241], [1.616, 8.966, 11.661], [5.585, 6.609, 7.883], [2.811, 0.039, 6.233], [4.122, 10.084, 11.35], [9.612, 7.793, 6.648], [8.996, 4.578, 7.524], [4.389, 8.449, 6.436], [5.712, 3.369, 7.736], [6.3, 5.529, 12.612], [3.834, -0.078, 23.283], [0.286, 5.124, 16.432], [5.306, -0.077, 21.898], [2.89, -0.017, 19.658], [2.541, 8.68, 23.655], [7.826, 6.922, 21.704], [7.037, 7.322, 17.867], [6.619, 8.682, 20.094], [1.148, 6.886, 15.874], [7.83, 3.422, 21.705], [9.851, 8.103, 16.621], [3.834, 3.423, 23.286], [6.418, 5.176, 22.19], [1.85, 8.809, 15.471], [0.235, 1.511, 17.945], [5.301, 6.924, 21.896], [-0.265, 1.672, 23.706], [-0.266, 8.674, 23.708], [5.35, 8.603, 18.482], [5.394, 1.612, 16.394], [8.008, 3.57, 19.51], [9.124, 1.806, 19.417], [1.889, 5.206, 20.035], [2.581, -0.076, 21.697], [4.982, 8.672, 23.711], [1.373, 8.67, 20.091], [9.086, 3.422, 23.286], [6.675, 5.17, 20.092], [1.168, 5.177, 22.184], [1.322, 1.669, 19.919], [9.58, 3.083, 17.002], [1.168, 3.427, 17.932], [1.171, 1.675, 22.183], [0.05, 6.926, 21.893], [6.938, 10.067, 17.928], [6.421, 1.673, 22.191], [3.887, 8.719, 19.918], [9.094, 5.203, 19.225], [7.994, 8.818, 16.63], [2.68, 7.039, 19.574], [5.306, 3.424, 21.899], [9.134, 8.518, 19.522], [1.17, 8.675, 22.182], [0.055, -0.075, 21.892], [-0.268, 5.174, 23.709], [4.979, 5.174, 23.712], [0.112, 5.589, 12.033], [5.276, 1.932, 18.364], [9.084, 6.924, 23.286], [7.832, -0.083, 21.705], [2.929, 6.114, 15.47], [4.304, 6.764, 18.434], [9.442, 10.388, 17.844], [8.065, -0.013, 19.552], [2.579, 3.425, 21.702], [9.089, -0.079, 23.285], [7.792, 5.176, 23.659], [7.795, 1.675, 23.66], [0.262, 8.808, 18.353], [2.539, 5.179, 23.655], [7.287, 3.247, 13.904], [6.62, 1.541, 19.97], [6.419, 8.674, 22.189], [2.574, 6.933, 21.7], [0.053, 3.426, 21.893], [2.542, 1.676, 23.654], [3.831, 6.925, 23.284], [4.982, 1.673, 23.712], [2.502, 3.35, 19.527], [7.052, 7.844, 15.11], [7.792, 8.673, 23.662], [7.923, 6.762, 19.598], [-0.003, 7.131, 14.17], [0.832, 1.128, 16.013], [5.08, 4.547, 14.55], [5.116, 8.566, 16.322], [0.145, 3.983, 17.078], [4.737, 5.233, 16.717], [4.346, -0.041, 18.171], [7.269, 9.418, 12.904], [6.829, 3.278, 17.913], [4.005, 3.581, 18.178], [7.579, 2.102, 15.781], [5.725, 8.245, 15.116], [1.594, 10.354, 18.112], [3.842, 1.764, 19.879], [8.348, 4.643, 11.272], [3.505, -0.038, 15.782], [3.751, 6.376, 13.211], [0.117, 10.118, 14.568], [1.524, 7.267, 17.917], [8.172, 10.25, 15.205]]}, "run_times": ["melt and quench of 2 cells with the learned potential PET-MAD, 64 runs (164 atoms): 2,073 to 5,187 s each on 4 vCPUs (AMD EPYC, Intel Xeon).", "r²SCAN relaxation, 127 runs (164 atoms): 141 to 1,256 s each on 16 vCPUs (AMD EPYC, Intel Xeon).", "HSE06 single point, 4 runs (164 atoms): 614 to 1,033 s each on 16 vCPUs (Intel Xeon)."]}